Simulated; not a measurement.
{"formula": "YCu6Ge2", "space_group": "P4/mmm", "property": "optical response and colour of a metal", "method": {"name": "r²SCAN", "program": "dft", "known_error": "In our tests on 21 metals, its reflectance near 633 nm missed the measured one by 4 percentage points in the median, but by 19 to 28 in copper, TiN and AuAl₂, and in an earlier test by 38 in VN."}, "notes": ["The spectrum is that of independent particles, without local fields or spin–orbit coupling. The free electrons' damping isn't calculated, but taken as 0.1 eV. The transitions between bands are smeared by 0.1 eV, and their lifetimes, which would smooth peaks and dips, are left out.", "A reflectance is a flat surface's at normal incidence, and the colour is that of its mirror reflection in daylight. They and ε are means over polarisations. The film is free-standing and has that mean ε, and the sunlight is AM1.5G. The sphere is far smaller than the wavelength, and a value for a range is a mean over photon energy.", "r²SCAN puts the filled d bands of Cu too high, so any transitions from them begin too low, in a true metal by some tenths of an eV.", "The lowest plasmon is taken as the first energy at which ε₁ rises through zero with an ε₂ under 2, or under 5 if that zero is sharp. The strongest peak of energy loss can lie far higher. Over 8 eV ε₁ often grazes zero, so the plasmon can be many eV wide, and another zero could have counted. Its energy hasn't been tested against measurement."], "values": {"unscreened_plasma_energy_of_free_electrons_eV": 5.67, "least_unscreened_plasma_energy_over_polarisations_eV": 5.51, "polarisation_of_plasmon_and_onset": "none, as they are those of the mean ε", "lowest_plasmon_eV": 15.15, "interband_onset_eV": null, "reflectance_percent": {"450 nm": 52, "550 nm": 56, "633 nm": 61, "650 nm": 62}, "permittivity_at_633_nm": {"ε1": -7.4, "ε2": 15}, "interband_ε2": {"0.5 eV": 85, "0.75 eV": 42, "1 eV": 27, "1.25 eV": 20, "1.5 eV": 18, "2 eV": 14, "3 eV": 9.4, "5 eV": 6.7}, "plasmonic_quality_−ε1/ε2_at_633_nm": 0.5, "colour_CIELAB": {"L*": 80, "a*": 3, "b*": 6, "C*": 7}, "sunlight_absorbed_by_an_opaque_piece_percent": 35, "daylight_through_a_10_nm_film_percent": 33, "width_of_hyperbolic_range_eV": 0.0, "absorption_of_a_small_sphere_in_water_um2_per_um3": {"400 to 700 nm": 21, "700 to 1350 nm": 5.5}, "mean_interband_ε2_from_800_to_2500_nm": 34}, "structure": {"cell": {"a": 4.033, "c": 7.989}, "sites": [["Y", "1a", 0, 0, 0], ["Cu", "1b", 0, 0, 0.5], ["Cu", "1d", 0.5, 0.5, 0.5], ["Cu", "4i", 0, 0.5, 0.3176], ["Ge", "2h", 0.5, 0.5, 0.1548]], "relaxed_in": "r²SCAN", "starting_structure": "a calculated one from the Alexandria database"}, "ground_state": {"method": "r²SCAN", "program": "dft", "energy_above_hull_meV_per_atom": 56, "magnetic_order": "none"}, "notes_on_the_results": {"notes": ["The free electrons' plasma energy is 5.67 eV (5.5 across c and 6.0 along c). The mean ε₁ first rises through zero at 5.02 eV, but with an ε₂ of 6.8 that is too damped to count as a plasmon. The lowest zero that is sharp, or has little loss, is the plasmon at 15.15 eV.", "The mean ε₂ of the transitions between bands is already over 1 at 0.3 eV, the lowest energy that is looked at, so no onset is given. A clear window, in which it stays under 1 just above the plasmon, is looked for only where the plasmon lies under 5 eV.", "At 633 nm, by axis, ε is −4.2 + 16i across c and −14 + 13i along c. Depending on the polarisation, it reflects 56% across c and 72% along c, a contrast of 17 points by the unrounded values.", "The absorption of a small sphere of it in water has no strong, clear peak between 0.5 and 5 eV, but rises to 63 μm² per μm³ by 5 eV. The sphere's plasmon needs ε₁ near −3.5 and a small ε₂.", "From 4.96 eV to 5.22 eV, ε₁ is negative for one polarisation and positive for another, and that is the widest of several such stretches. But to count as hyperbolic it has to be larger in size than ε₂ in both, and no such range is 0.05 eV wide. Within that stretch it comes nearest at 5.08 eV, where ε is 0.83 + 7.4i across c and −0.95 + 6.6i along c."]}, "run_times": {"this_property": ["r²SCAN single point with independent-particle optics (9 atoms, 486 k-points, 125 bands, k·p interpolation between the k-points): 79 s on 4 vCPUs (Intel Xeon)."]}}